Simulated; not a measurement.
{"formula": "TmPO4", "space_group": "I4_1/amd", "property": "relaxed structure and ground state", "method": {"name": "r²SCAN+D4", "program": "our DFT code", "in_general": "The crystal is relaxed with density functional theory in our DFT code, a plane-wave PAW code, using r²SCAN+D4, with spin. That is r²SCAN, a meta-GGA functional, with the D4 correction for dispersion forces. DFT starts from a learned potential's guess (PET-MAD or PET-OMat) where that lies near the starting structure, and from the starting structure too where the guess goes far. A few collinear magnetic orders are tried wherever a moment survives, and the relaxation keeps the starting symmetry unless such an order lowers it. All this is at 0 K, for perfectly ordered crystals, without zero-point energy, spin–orbit coupling or a Hubbard U. D4 adds an attraction between pairs of atoms, whose strength goes by their elements, their numbers of neighbours and their estimated charges, and a term for triples. For many elements the pairs' strength can change abruptly with the number of neighbours, which put steps of up to 40 meV per atom in the energies of their measured crystals as we scaled the cells. Such steps turned up with Be, Na, Mg, K, Ca, Cr, Mn, Fe, Co, Ni, Rb, Sr, Tc, Ru, Pd, In, Sn, Cs, Ba, Eu, Re, Os, Tl and Pb, though seldom with some of them. Smaller ones, of up to about 7 meV per atom, also turned up with some of the other elements, most often Mo and W.", "caveats": ["Holding 4f in the core leaves false steps in formation energy. Beyond La's own error against measurement, our sesquioxides in plain r²SCAN are bound too weakly by 0.4 eV for each Pr, 0.25 for Nd and 0.1 for Sm, and too strongly by up to 0.1 for Tb to Er and 0.2 for Tm.", "The steps are smaller in alloys. The energy above competing phases mostly cancels these steps. A frozen 4f shell overstates the lanthanides' contraction. In our r²SCAN tests against measured cells, insulators' volumes were typically 2% too large with Pr or Nd and 1 to 2% too small with Dy to Tm, against 0.5% too large with Y, La or Lu.", "Our PAW files hold the 4f electrons of Tm in the core, as those of a trivalent ion, so its 4f moments and levels are left out unless a method treats that shell by name."]}, "notes": ["Tm is calculated as trivalent, with its 4f electrons held in the core, so their moment and levels are left out. Its PAW file is pslibrary's, regenerated by Quantum ESPRESSO 7.5's atomic code with an added f projector that was set by agreement with VASP.", "Holding 4f in the core leaves false steps in formation energy. Beyond La's own error against measurement, our sesquioxides in plain r²SCAN are bound too weakly by 0.4 eV for each Pr, 0.25 for Nd and 0.1 for Sm, and too strongly by up to 0.1 for Tb to Er and 0.2 for Tm. Gd's and Lu's, with 4f in the valence, are 0.15 and 0.2 too weak on that scale. The steps are smaller in alloys. The energy above competing phases mostly cancels these steps. A frozen 4f shell overstates the lanthanides' contraction. In our r²SCAN tests against measured cells, insulators' volumes were typically 2% too large with Pr or Nd and 1 to 2% too small with Dy to Tm, against 0.5% too large with Y, La or Lu."], "values": {"volume_Å3_per_atom": 11.38, "density_g_per_cm3": 6.42, "formation_energy_eV_per_atom": -3.393, "band_gap_eV": 7.05, "least_direct_gap_eV": 7.05, "magnetic_order_without_4f_moments": "none"}, "structure": {"origin_choice": 2, "cell": {"a": 6.782, "c": 5.938}, "sites": [["Tm", "4a", 0, 0.75, 0.125], ["P", "4b", 0, 0.25, 0.375], ["O", "16h", 0, 0.0731, 0.2128]], "relaxed_in": "r²SCAN+D4", "starting_structure": "a measured one from the Crystallography Open Database", "before_relaxation": {"space_group": "I4_1/amd", "origin_choice": 2, "cell": {"a": 6.829, "c": 5.98}, "sites": [["Tm", "4a", 0, 0.75, 0.125], ["P", "4b", 0, 0.25, 0.375], ["O", "16h", 0, 0.072, 0.213]]}}, "measured": ["Measured at an unlisted temperature: a = 6.829 Å and c = 5.980 Å (Ni et al., American Mineralogist 80, 21, 1995; COD 9001659). The relaxed volume is 2.1% smaller. In the measured cell, the relaxed fractional coordinates put every atom within 0.01 Å of its measured place."], "notes_on_the_results": {"notes": ["Relaxed TmPO₄: space group I4_1/amd, 12 atoms in the primitive cell, 11.38 Å³ per atom, 6.42 g/cm³", "Neighbours: Tm has 8 O (4 at 2.25 and 4 at 2.34 Å) [distorted TmO₈ triangular dodecahedron]. P has 4 O at 1.54 Å. O has 1 P at 1.54 Å and 2 Tm at 2.25 and 2.34 Å. The shortest Tm–Tm distance is 3.70 Å.", "Formation energy: −3.393 eV per atom, from hcp Tm (space group P6_3/mmc, with weak ferromagnetic 5d moments in r²SCAN+D4), black P (space group Cmce; measured enthalpies start from red P or else from white P, which lies higher) and O₂ molecules.", "Magnetism: no moments survive from a start with parallel spins. Tm's 4f moment is left out, since its 4f electrons are held in the core.", "Band gap (r²SCAN+D4): 7.05 eV, direct, at Γ."]}, "run_times": {"this_calculation": ["Our DFT code, r²SCAN+D4 single point, 2 runs (12 atoms): 7 s (4×4×4 k-mesh, spin-polarised) and 7 s (256 k-points) on 4 vCPUs (AMD EPYC).", "Our DFT code, r²SCAN+D4 relaxation (12 atoms, 4×4×4 k-mesh, 6 steps): 8 s on 4 vCPUs (AMD EPYC).", "Our DFT code, r²SCAN+D4 single point with band energies, 2 runs (12 atoms, 4×4×4 k-mesh): 4 s (bands at 3 k-points) and 7 s (bands at 50 k-points) on 4 vCPUs (AMD EPYC).", "Together these used 2.2 vCPU-minutes."]}}